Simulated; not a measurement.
{"formula": "Sc4PtGa12", "space_group": "Im-3m", "property": "Bader charges", "method": {"name": "r²SCAN, with Bader's analysis of the density", "program": "our DFT code", "known_error": "In our tests on over 100 crystals, our DFT code's and VASP's mean charges of an element differed by 0.01 e in the median, and by about 0.3 e at most, in perchlorates, where our DFT code's match a calculation with all the electrons."}, "notes": ["Sites are numbered by element in the order of the structure's list, and are given only where an element's atoms differ by 0.05 e or more.", "A Bader charge is not an oxidation state: in a salt it's usually smaller, and in an alloy it also counts how the atoms share the space.", "Our own script averages the atoms' charges, and gives any maximum of the density on a bond between two like atoms of a non-metal or metalloid to those atoms.", "Electrons between the atoms, as in an electride, count as an atom's unless the density has a maximum there.", "The values leave out spin–orbit coupling."], "values": {"mean_charges_e": {"Sc": 1.47, "Pt": -1.36, "Ga": -0.38}, "charges_of_unlike_sites_e": {"Ga1": -0.46, "Ga2": -0.29}, "mean_basin_volumes_Å3": {"Sc": 11.8, "Pt": 23.3, "Ga": 18.2}}, "structure": {"cell": {"a": 8.334}, "sites": [["Sc", "8c", 0.25, 0.25, 0.25], ["Pt", "2a", 0, 0, 0], ["Ga", "12d", 0.25, 0, 0.5], ["Ga", "12e", 0.2975, 0, 0]], "relaxed_in": "r²SCAN", "starting_structure": "a calculated one from the Alexandria database"}, "ground_state": {"method": "r²SCAN", "program": "our DFT code", "energy_above_hull_meV_per_atom": 14, "magnetic_order": "none"}, "run_times": {"this_property": ["Our DFT code, r²SCAN single point with Bader charges (17 atoms, 7×7×7 k-mesh): 30 s on 4 vCPUs (AMD EPYC)."]}}